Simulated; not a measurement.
{"formula": "BaSr2CrF8", "space_group": "P-1", "property": "magnetic ordering temperature, exchange couplings and magnons", "method": {"name": "r²SCAN+U (U = 1 eV on Cr) fit to collinear orders' energies, with a classical Monte Carlo", "program": "The DFT code and UppASD 6.0.2", "known_error": "On oxides and fluorides with a U it was mostly too low, and came within a quarter of the measured ordering temperature for 7 of 9 in our first test but only 1 of 11 in a second, where it gave 0.1 to 2 times the measured one, and it was far too high for a ferromagnetic iodide."}, "notes": ["These values belong to the calculated collinear order, which may well not be the real one, and another order would have others.", "The couplings are from the energies of collinear orders, with the relaxed crystal held. 14 runs were made, in cells of up to 24 atoms. The k-meshes have 24 to 36 points.", "The Curie–Weiss temperature is much rougher than an ordering temperature, and can have the wrong sign where couplings compete.", "A coupling's neighbours are the number of such pairs that an atom of its first site has, on average.", "With the same couplings, quantum spins S would have mean-field and Curie–Weiss temperatures (S + 1)/S times as large as these classical ones.", "With a U the couplings and magnons may still be too strong. Classical spins order too low, which can hide that in the temperature.", "The remaining notes are on the crystal's structure and ground state.", "In our tests on five chlorides and bromides, the gap in r²SCAN with a U was up to 1.5 eV too narrow. We have tested no fluoride, whose gap may be several eV too narrow.", "r²SCAN+U can choose the wrong magnetic order, or give one to a crystal that really has none."], "caution": "Some of these results are doubtful; see the notes after them.", "values": {"curie_temperature_K": 1.3, "mean_field_temperature_K": 6.6, "curie_weiss_temperature_K": 6.6, "model_keeps_the_order": true, "magnon_bandwidth_meV": 1.7, "spin_wave_stiffness_meV_Å2": 0.58, "exchange_stiffness_pJ_per_m": 0.0, "mean_spins_with_what_they_induce_μB": {"Cr": 4.0}, "chief_couplings": [{"pair": "Cr–Cr", "distance_Å": 4.21, "neighbours": 2, "J_meV": 0.83}, {"pair": "Cr–Cr", "distance_Å": 5.79, "neighbours": 2, "J_meV": 0.02}, {"pair": "Cr–Cr", "distance_Å": 6.84, "neighbours": 2, "J_meV": 0.0}, {"pair": "Cr–Cr", "distance_Å": 8.18, "neighbours": 2, "J_meV": 0.0}]}, "structure": {"cell": {"a": 4.206, "b": 5.791, "c": 8.183, "alpha": 84.85, "beta": 88.72, "gamma": 84.75}, "sites": [["Ba", "1a", 0, 0, 0], ["Sr", "2i", 0.4934, 0.4789, 0.2617], ["Cr", "1b", 0, 0, 0.5], ["F", "2i", 0.0323, 0.3171, 0.7547], ["F", "2i", 0.0517, 0.1885, 0.2885], ["F", "2i", 0.3889, 0.7734, 0.478], ["F", "2i", 0.4842, 0.2676, 0.0128]], "relaxed_in": "r²SCAN+U (U = 1 eV on Cr)", "starting_structure": "a calculated one from the Alexandria database"}, "ground_state": {"method": "r²SCAN+U", "program": "dft", "energy_above_hull_meV_per_atom": 80, "magnetic_order": "ferromagnetic", "kind_of_order_is_decided_in_this_method": false}, "notes_on_the_results": {"notes": ["They are fitted to E = −Σ J e·e over pairs of unit vectors, so a positive J favours parallel spins. There are 4 couplings, out to 8.2 Å, which take in those of longer bonds. The fit has no separate term for one bond within that reach, at 7.46 Å, so its coupling is either missing or taken in by others. The fit misses the energies by 0.00 meV per spin, where those energies span 1.7 meV per spin.", "All of one atom's couplings add up to: Cr +1.71 meV.", "In the model this order is stable against every small turn, so no spiral, canting or other order lies lower.", "In one direction its order has next to no stiffness, since its layers or chains are hardly coupled or since couplings cancel, and a lone layer or chain of such spins never quite orders. So the Monte Carlo's figure is only an estimate: the temperature at which the order spreads across the finite sample that was simulated, or across one of its layers. Whether and where the real crystal orders would depend on its anisotropy and on quantum fluctuations, which are left out.", "The magnons are from linear spin-wave theory without anisotropy. Their stiffness is the geometric mean of three principal values that run from 0.08 to 7.4 meV Å².", "The remaining notes are on the crystal's structure and ground state.", "The lowest calculated mixture of competing phases rests on the fitted energy of Cr, with which that metal's compounds are usually off by 0.1 eV for each of its atoms, and seldom by over 0.3. Alloys and other metal-rich compounds of Cr are left out in r²SCAN+U, and one of them might lower the mixture.", "The magnetic order is undecided, since the lowest states are too close to rank with confidence."]}, "run_times": {"this_property": ["r²SCAN+U single point, 14 runs (24 atoms, spin-polarised): from 12 s (36 k-points) to 17 s (24 k-points) on 16 vCPUs (AMD EPYC), summing to 3.2 min.", "UppASD, classical Heisenberg Monte Carlo temperature scan with the model's ground state and spin waves (1 spin and 4 couplings per cell, supercells of some thousands of spins): 16 s on 16 vCPUs (Intel Xeon).", "Together these used 56 vCPU-minutes."]}}